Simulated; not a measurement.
{"formula": "CsTlCoI4", "space_group": "P2_1/m", "property": "orbital make-up of the electronic states", "method": {"name": "r²SCAN+U+rVV10 (U = 2.3 eV on Co), with Löwdin's projections of the states", "program": "our DFT code", "known_error": "In our tests on eleven compounds of Cr to Ni, VASP's U, which acts on other orbitals than our DFT code's, gave the d states 1 to 9 points more of the valence edge, in one made the lowest empty state another band's, and moved the d states' centre up by up to 0.4 eV and the anion's p down by up to 0.6 in the five where those were compared, while another choice of orbitals often changes a share by 10 to 60% of itself."}, "notes": ["Our DFT code projects the states on free atoms' orbitals, made orthogonal by Löwdin's method, and our own script averages over energy, so counts and shares are approximate.", "A shell's centre is the mean energy of the middle 80% of its filled states, over all its element's atoms, and its marks are the means around their 10% and 90% points. Its count includes its share of the bonds, so a formally empty shell has one too.", "Energies are from the valence-band top, and states are counted down to −12 eV, or −17 for Cs 5p, Tl 6s, Tl 6p and I 5p. A shell may have gaps between its marks, so its centre is a mean and needn't be a level. Weight in a distant band can pull a mark far out, and the centre too.", "The U lowers the filled states of the shell that it acts on and raises the empty ones, so these figures depend on its size.", "The shares of the highest filled and the lowest empty state are means over any states that are degenerate with them. Those within 0.3 eV can differ, since a flatter band nearby can outweigh that state.", "The rest of the states lies in shells that aren't named, such as most elements' outer s, or in no orbital, as between the atoms. Most metals' empty p shells aren't projected on, so their neighbours' counts and shares take in part of that weight.", "The empty d shell of Cs isn't projected on, so the other atoms' shares take in part of that weight.", "These states are calculated without spin–orbit coupling, which would split Cs 5p, I 5p and Tl 6p.", "The remaining notes are on the crystal's structure and ground state.", "In our tests on five chlorides and bromides, the gap in r²SCAN with a U was up to 1.5 eV too narrow.", "With spin–orbit coupling a gap in r²SCAN+U+rVV10 is usually too narrow, so it needn't be nearer the real one than the gap without.", "r²SCAN+U+rVV10 can choose the wrong magnetic order, or give one to a crystal that really has none."], "caution": "The crystal's structure or ground state is in some doubt; see the notes after the results.", "values": {"filled_shells": {"Cs 5p": {"electrons_per_atom": 6.0, "centre_eV": -7.25, "lower_mark_eV": -7.3, "upper_mark_eV": -7.2}, "Tl 6s": {"electrons_per_atom": 2.0, "centre_eV": -3.94, "lower_mark_eV": -4.8, "upper_mark_eV": -0.8}, "Tl 6p": {"electrons_per_atom": 0.9, "centre_eV": null, "lower_mark_eV": null, "upper_mark_eV": -0.7}, "Co 3d": {"electrons_per_atom": 7.4, "centre_eV": -3.54, "lower_mark_eV": -4.9, "upper_mark_eV": -1.0}, "I 5p": {"electrons_per_atom": 5.5, "centre_eV": -1.21, "lower_mark_eV": -3.0, "upper_mark_eV": -0.3}}, "shares_within_0.3_eV_of_the_valence_band_top_percent": {"I 5p": 88, "Co 3d": 8, "Tl 6s": 2, "Tl 6p": 1, "the rest": 2}, "shares_within_0.3_eV_of_the_conduction_band_bottom_percent": {"Co 3d": 81, "I 5p": 12, "Tl 6p": 2, "the rest": 5}, "shares_of_the_highest_filled_state_percent": {"I 5p": 92, "Co 3d": 6, "Tl 6s": 1, "the rest": 1}, "shares_of_the_lowest_empty_state_percent": {"Co 3d": 80, "I 5p": 8, "Tl 6p": 6, "the rest": 6}}, "structure": {"cell": {"a": 7.688, "b": 7.934, "c": 10.156, "beta": 108.97}, "sites": [["Cs", "2e", 0.198, 0.25, 0.0361], ["Tl", "2e", 0.2792, 0.25, 0.5783], ["Co", "2e", 0.7973, 0.25, 0.2249], ["I", "2e", 0.5777, 0.25, 0.3729], ["I", "2e", 0.6471, 0.25, 0.9518], ["I", "4f", 0.023, 0.5039, 0.2992]], "relaxed_in": "r²SCAN+U+rVV10 (U = 2.3 eV on Co)", "starting_structure": "a calculated one from the Alexandria database"}, "ground_state": {"method": "r²SCAN+U+rVV10", "program": "our DFT code", "energy_above_hull_meV_per_atom": 14, "magnetic_order": "antiferromagnetic"}, "notes_on_the_results": {"notes": ["Part of Tl 6p lies far down, among the s bands, which pull its lower mark down to −11.7 eV, and can pull its centre too, which comes out at −3.19 eV, so neither is given as a value.", "The highest energy at which Cs 5p holds most of the states is −7.16 eV, and the next band begins 2.20 eV above that.", "The remaining notes are on the crystal's structure and ground state.", "The crystal's relaxation moved far from the starting structure.", "The electrons with a U may settle in several states, and this is the lowest that a search found in this cell.", "The ground state's band edges weren't searched for again with spin–orbit coupling, so its gap with that may be too wide."]}, "run_times": {"this_property": ["Our DFT code, r²SCAN+U+rVV10 single point with density of states (28 atoms, 3×3×3 k-mesh, 6×6×6 k-mesh for the density of states, spin-polarised): 14 min on 16 vCPUs (Intel Xeon)."]}}